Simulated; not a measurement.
{"formula": "NaCrHf2F11", "space_group": "P-1", "property": "orbital make-up of the electronic states", "method": {"name": "r²SCAN+U (U = 1 eV on Cr), with Löwdin's projections of the states", "program": "our DFT code", "known_error": "In our tests on eleven compounds of Cr to Ni, VASP's U, which acts on other orbitals than our DFT code's, gave the d states 1 to 9 points more of the valence edge, in one made the lowest empty state another band's, and moved the d states' centre up by up to 0.4 eV and the anion's p down by up to 0.6 in the five where those were compared, while another choice of orbitals often changes a share by 10 to 60% of itself."}, "notes": ["Our DFT code projects the states on free atoms' orbitals, made orthogonal by Löwdin's method, and our own script averages over energy, so counts and shares are approximate.", "A shell's centre is the mean energy of the middle 80% of its filled states, over all its element's atoms, and its marks are the means around their 10% and 90% points. Its count includes its share of the bonds, so a formally empty shell has one too.", "What a shell has below the lowest energy that is counted, as in the 2s bands of N, O and F, is left out, so its count can be short.", "Energies are from the valence-band top, and states are counted down to −12 eV. A shell may have gaps between its marks, so its centre is a mean and needn't be a level. Weight in a distant band can pull a mark far out, and the centre too.", "The U lowers the filled states of the shell that it acts on and raises the empty ones, so these figures depend on its size.", "The shares of the highest filled and the lowest empty state are means over any states that are degenerate with them. Those within 0.3 eV can differ, since a flatter band nearby can outweigh that state.", "The rest of the states lies in shells that aren't named, such as most elements' outer s, or in no orbital, as between the atoms. Most metals' empty p shells aren't projected on, so their neighbours' counts and shares take in part of that weight.", "These states are calculated without spin–orbit coupling, which would split Hf 5d.", "The remaining notes are on the crystal's structure and ground state.", "In our tests on five chlorides and bromides, the gap in r²SCAN with a U was up to 1.5 eV too narrow. We have tested no fluoride, whose gap may be several eV too narrow.", "r²SCAN+U can choose the wrong magnetic order, or give one to a crystal that really has none."], "caution": "The crystal's structure or ground state is in some doubt; see the notes after the results.", "structure": {"cell": {"a": 5.518, "b": 5.833, "c": 7.686, "alpha": 111.09, "beta": 96.37, "gamma": 106.02}, "sites": [["Na", "1a", 0, 0, 0], ["Cr", "1g", 0, 0.5, 0.5], ["Hf", "2i", 0.4883, 0.2666, 0.7664], ["F", "1f", 0.5, 0, 0.5], ["F", "2i", 0.2047, 0.9375, 0.7237], ["F", "2i", 0.2561, 0.5163, 0.3396], ["F", "2i", 0.2151, 0.3785, 0.6533], ["F", "2i", 0.2361, 0.8123, 0.1118], ["F", "2i", 0.3532, 0.3378, 0.0238]], "relaxed_in": "r²SCAN+U (U = 1 eV on Cr)", "starting_structure": "a guess, made by putting other elements into another crystal's structure, and relaxing or resizing it with learned potentials"}, "values": {"filled_shells": {"Cr 3d": {"electrons_per_atom": 4.2, "centre_eV": -1.62, "lower_mark_eV": -6.7, "upper_mark_eV": 0.0}, "Hf 5d": {"electrons_per_atom": 1.4, "centre_eV": -7.44, "lower_mark_eV": -8.5, "upper_mark_eV": -6.0}, "F 2p": {"electrons_per_atom": 5.6, "centre_eV": -6.32, "lower_mark_eV": -8.1, "upper_mark_eV": -5.2}}, "shares_within_0.3_eV_of_the_valence_band_top_percent": {"Cr 3d": 83, "F 2p": 10, "Hf 5d": 1, "the rest": 7}, "shares_within_0.3_eV_of_the_conduction_band_bottom_percent": {"Cr 3d": 78, "F 2p": 9, "Hf 5d": 5, "the rest": 8}, "shares_of_the_highest_filled_state_percent": {"Cr 3d": 82, "F 2p": 11, "Hf 5d": 1, "the rest": 7}, "shares_of_the_lowest_empty_state_percent": {"Cr 3d": 78, "F 2p": 9, "Hf 5d": 5, "the rest": 8}, "other_spins_edge_below_the_valence_band_top_eV": 4.82, "other_spins_edge_above_the_conduction_band_bottom_eV": 0.72, "top_and_bottom_have_opposite_spins": false}, "ground_state": {"method": "r²SCAN+U", "program": "our DFT code", "energy_above_hull_meV_per_atom": 5, "magnetic_order": "ferromagnetic", "kind_of_order_is_decided_in_this_method": false}, "notes_on_the_results": {"notes": ["The remaining notes are on the crystal's structure and ground state.", "The lowest calculated mixture of competing phases rests on the fitted energy of Cr, with which that metal's compounds are usually off by 0.1 eV for each of its atoms, and seldom by over 0.3. Alloys and other metal-rich compounds of Cr are left out in r²SCAN+U, and one of them might lower the mixture.", "The magnetic order is undecided, since the lowest states are too close to rank with confidence.", "The electrons with a U may settle in several states, and this is the lowest that a search found in this cell."]}, "run_times": {"this_property": ["Our DFT code, r²SCAN+U single point with density of states (15 atoms, 100 k-points, 968-point k-mesh for the density of states, spin-polarised): 2.5 min on 16 vCPUs (Intel Xeon)."]}}